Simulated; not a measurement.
{"formula": "LiSr3RuO6", "space_group": "R-3c", "property": "phonon spectrum", "method": {"name": "harmonic phonons by finite displacements in r²SCAN", "program": "The DFT code for the forces and phonopy 4.13 for the interpolation, with our own scripts for the force constants and sums", "known_error": "In our tests of r²SCAN on magnetic insulators, mostly with a U, the highest optical frequency at Γ, without any longitudinal shift, was typically 1% from the measured one and at worst 35% (17 crystals), and the entropy, which lacks the spins' part, up to 22% too low (4)."}, "notes": ["The force constants are from frozen waves at 4 distinct wavevectors, on a superlattice that is at least 13 Å across.", "The LO–TO splitting is from Born charges and ε∞ found by perturbation theory with PBEsol+U, on the crystal as relaxed in PBEsol+U, with a U of 3.5 eV on Ru, so the longitudinal modes and the highest frequency are less sure than the rest.", "The sums over the modes are given whether or not the crystal survives to each temperature, and leave out anharmonicity, thermal expansion and the spins' part.", "An instability between the calculated wavevectors could be missed, as could a weak one to a uniform strain.", "The Debye temperature is that of a Debye spectrum with the same mean frequency, and can lie far from the usual one, which rests on the sound waves.", "The dispersion's lines are in the reciprocal axes of the conventional cell, and run from Γ up to the wave that doubles the primitive cell. A point with * is interpolated, which is least sure for the lowest branches, and can make a real mode imaginary. At ζ = 0 the longitudinal modes have their shift for that direction.", "Wavevectors q are in the reciprocal axes of the conventional cell.", "The remaining notes are on the crystal's structure and ground state.", "r²SCAN can choose the wrong magnetic order, or give one to a crystal that really has none."], "caution": "The crystal's structure or ground state is in some doubt; see the notes after the results.", "structure": {"cell": {"a": 9.643, "c": 11.088}, "sites": [["Li", "6a", 0, 0, 0.25], ["Sr", "18e", 0.3587, 0, 0.25], ["Ru", "6b", 0, 0, 0], ["O", "36f", 0.0216, 0.1739, 0.395]], "relaxed_in": "r²SCAN", "starting_structure": "a calculated one from the Materials Project"}, "values": {"has_imaginary_modes": false, "highest_frequency_cm-1": 679, "optical_frequencies_at_gamma_cm-1": [111, 114, 114, 119, 121, 124, 124, 135, 135, 138, 150, 150, 163, 168, 168, 177, 177, 186, 193, 193, 195, 195, 195, 199, 204, 204, 216, 216, 217, 238, 258, 258, 262, 287, 287, 293, 298, 335, 335, 364, 364, 373, 373, 382, 400, 400, 403, 403, 414, 417, 436, 499, 499, 508, 539, 539, 561, 561, 563, 580, 580, 665, 679], "frequencies_at_zone_boundary_cm-1": {"q = (0, 1/2, 1)": [72, 76, 94, 101, 107, 110, 115, 117, 120, 124, 129, 136, 138, 146, 149, 158, 164, 168, 177, 181, 186, 188, 189, 191, 197, 202, 204, 207, 207, 208, 210, 210, 239, 251, 269, 278, 282, 300, 302, 309, 332, 345, 357, 361, 381, 383, 386, 390, 391, 401, 415, 419, 424, 428, 502, 507, 512, 527, 547, 562, 578, 581, 624, 657, 670, 677], "q = (1/2, 0, 1/2)": [78, 78, 86, 86, 110, 110, 115, 115, 129, 129, 137, 137, 143, 143, 147, 147, 156, 156, 173, 173, 184, 184, 197, 197, 198, 198, 206, 206, 214, 214, 224, 224, 232, 232, 282, 282, 288, 288, 315, 315, 326, 326, 369, 369, 385, 385, 390, 390, 399, 399, 410, 410, 426, 426, 507, 507, 525, 525, 553, 553, 566, 566, 638, 638, 673, 673], "q = (0, 0, 3/2)": [99, 99, 101, 101, 101, 101, 130, 130, 130, 130, 136, 136, 136, 136, 144, 144, 165, 165, 181, 181, 183, 183, 183, 183, 199, 199, 199, 199, 208, 208, 227, 227, 227, 227, 267, 267, 309, 309, 321, 321, 321, 321, 362, 362, 362, 362, 399, 399, 403, 403, 403, 403, 423, 423, 509, 509, 509, 509, 584, 584, 611, 611, 611, 611, 676, 676]}, "dispersion_cm-1": {"(ζ, 0, 0)": {"ζ = 0": [0, 0, 0, 111, 114, 114, 119, 121, 124, 124, 135, 136, 138, 150, 150, 163, 167, 167, 177, 181, 186, 193, 193, 195, 195, 195, 199, 204, 216, 216, 217, 238, 251, 258, 258, 262, 287, 289, 293, 297, 335, 352, 364, 371, 373, 373, 382, 400, 403, 403, 414, 417, 424, 436, 499, 508, 517, 539, 539, 561, 563, 580, 580, 660, 665, 679], "ζ = 3/4*": [74, 81, 93, 99, 102, 108, 118, 119, 125, 131, 133, 133, 145, 148, 152, 154, 156, 161, 169, 178, 180, 182, 192, 192, 198, 201, 202, 203, 209, 209, 213, 222, 240, 255, 262, 283, 290, 295, 306, 313, 333, 340, 357, 363, 373, 379, 385, 394, 395, 407, 411, 420, 421, 425, 499, 503, 515, 522, 549, 561, 586, 597, 619, 647, 670, 677], "ζ = 3/2": [72, 76, 94, 101, 107, 110, 115, 117, 120, 124, 129, 136, 138, 146, 149, 158, 164, 168, 177, 181, 186, 188, 189, 191, 197, 202, 204, 207, 207, 208, 210, 210, 239, 251, 269, 278, 282, 300, 302, 309, 332, 345, 357, 361, 381, 383, 386, 390, 391, 401, 415, 419, 424, 428, 502, 507, 512, 527, 547, 562, 578, 581, 624, 657, 670, 677]}, "(ζ, ζ, 0)": {"ζ = 0": [0, 0, 0, 111, 114, 114, 119, 121, 124, 124, 135, 136, 138, 150, 150, 163, 167, 167, 177, 181, 186, 193, 193, 195, 195, 195, 199, 204, 216, 216, 217, 238, 251, 258, 258, 262, 287, 289, 293, 297, 335, 352, 364, 371, 373, 373, 382, 400, 403, 403, 414, 417, 424, 436, 499, 508, 517, 539, 539, 561, 563, 580, 580, 660, 665, 679], "ζ = 1/3*": [60, 77, 90, 100, 108, 115, 119, 122, 125, 127, 133, 137, 140, 142, 143, 156, 161, 165, 167, 180, 182, 187, 188, 193, 199, 201, 205, 206, 208, 210, 212, 231, 239, 251, 265, 283, 285, 293, 300, 304, 334, 347, 358, 364, 378, 381, 383, 393, 395, 404, 412, 423, 424, 428, 500, 509, 512, 529, 546, 553, 572, 586, 614, 659, 668, 678], "ζ = 1/2": [72, 76, 94, 101, 107, 110, 115, 117, 120, 124, 129, 136, 138, 146, 149, 158, 164, 168, 177, 181, 186, 188, 189, 191, 197, 202, 204, 207, 207, 208, 210, 210, 239, 251, 269, 278, 282, 300, 302, 309, 332, 345, 357, 361, 381, 383, 386, 390, 391, 401, 415, 419, 424, 428, 502, 507, 512, 527, 547, 562, 578, 581, 624, 657, 670, 677]}, "(0, 0, ζ)": {"ζ = 0": [0, 0, 0, 111, 114, 114, 119, 121, 124, 124, 135, 135, 138, 150, 150, 163, 167, 167, 177, 177, 186, 193, 193, 195, 195, 195, 199, 204, 204, 216, 216, 217, 258, 258, 262, 287, 287, 293, 297, 335, 335, 344, 364, 364, 373, 373, 382, 400, 400, 403, 403, 414, 417, 436, 499, 499, 539, 539, 561, 561, 563, 580, 580, 638, 665, 679], "ζ = 3/4*": [64, 64, 99, 99, 102, 105, 121, 121, 123, 124, 124, 135, 144, 144, 146, 159, 159, 159, 179, 179, 180, 188, 188, 194, 202, 202, 204, 204, 208, 208, 216, 216, 247, 247, 252, 279, 300, 300, 310, 326, 326, 335, 360, 360, 383, 383, 390, 390, 391, 410, 410, 412, 416, 429, 499, 499, 523, 523, 548, 563, 563, 620, 620, 632, 673, 673], "ζ = 3/2": [99, 99, 101, 101, 101, 101, 130, 130, 130, 130, 136, 136, 136, 136, 144, 144, 165, 165, 181, 181, 183, 183, 183, 183, 199, 199, 199, 199, 208, 208, 227, 227, 227, 227, 267, 267, 309, 309, 321, 321, 321, 321, 362, 362, 362, 362, 399, 399, 403, 403, 403, 403, 423, 423, 509, 509, 509, 509, 584, 584, 611, 611, 611, 611, 676, 676]}}, "density_of_states": {"bin_width_cm-1": 40, "percent_of_modes": [0, 2, 9, 14, 14, 11, 4, 7, 4, 10, 8, 0, 4, 4, 4, 2, 4]}, "mean_frequency_cm-1": 296, "mean_frequency_by_element_cm-1": {"Li": 264, "Sr": 148, "Ru": 264, "O": 381}, "debye_temperature_of_the_mean_frequency_K": 569, "widest_gap_cm-1": 63, "branch_groups": [{"branches": 54, "range_cm-1": [0, 436], "kinetic_energy_percent": {"O": 47, "Sr": 33, "Li": 11}}, {"branches": 12, "range_cm-1": [499, 679], "kinetic_energy_percent": {"O": 91}}], "zero_point_energy_meV_per_atom": 55.1, "vibrational_free_energy_meV_per_atom": {"50 K": 55, "100 K": 53, "200 K": 42, "298 K": 23, "600 K": -75, "1000 K": -261}, "vibrational_entropy_J_per_K_mol_atoms": {"50 K": 1.3, "100 K": 5.7, "200 K": 15.1, "298 K": 22.7, "600 K": 38.3, "1000 K": 50.6}, "isochoric_heat_capacity_J_per_K_mol_atoms": {"50 K": 3.4, "100 K": 9.7, "200 K": 17.2, "298 K": 20.6, "600 K": 23.7, "1000 K": 24.5}, "isochoric_specific_heat_at_298_K_J_per_g_K": 0.484, "mean_on_site_force_constant_N_per_m": {"Li": 32, "Sr": 129, "Ru": 572, "O": 160}, "rms_displacement_along_one_axis_at_298_K_Å": {"Li": 0.152, "Sr": 0.077, "Ru": 0.06, "O": 0.089}, "rms_displacement_along_one_axis_at_0_K_Å": {"Li": 0.102, "Sr": 0.038, "Ru": 0.031, "O": 0.059}, "rms_displacement_by_axis_at_298_K_Å": {"Li": {"c": 0.135, "perpendicular to c": 0.16}, "Sr": {"c": 0.077, "perpendicular to c": 0.076}, "Ru": {"c": 0.061, "perpendicular to c": 0.059}, "O": {"c": 0.089, "perpendicular to c": 0.088}}}, "ground_state": {"method": "r²SCAN", "program": "dft", "energy_above_hull_meV_per_atom": 0, "magnetic_order": "antiferromagnetic"}, "notes_on_the_results": {"notes": ["The optical frequencies at Γ are without the shift of the longitudinal modes, which takes none above the highest.", "The zone's boundary is listed only where a wave doubles the cell. The softest mode there has 71% of its kinetic energy on Sr and 29% on O. O moves furthest.", "The forces are those of its calculated antiferromagnetic order at 0 K.", "The remaining notes are on the crystal's structure and ground state.", "Without a U, the gap in r²SCAN of a compound with moments on an open d shell can be several times too narrow.", "The ground state leaves out spin–orbit coupling, which is strong on Ru, and can change or remove the moments, and with them the order and any gap."]}, "run_times": {"this_property": ["r²SCAN single point, 57 runs (spin-polarised): from 15 s (22 atoms, 128 k-points) to 99 s (44 atoms, 64 k-points) on 16 vCPUs (AMD EPYC), summing to 67 min.", "PBEsol+U single point (22 atoms, 32 k-points, spin-polarised): 12 s on 4 vCPUs (Intel Xeon).", "PBEsol+U single point (22 atoms, 128 k-points, spin-polarised): 11 s on 16 vCPUs (AMD EPYC).", "PBEsol+U relaxation (22 atoms, 32 k-points, spin-polarised, 6 steps): 11 s on 16 vCPUs (AMD EPYC).", "PBEsol+U single point with band energies, 3 runs (22 atoms, 128 k-points, spin-polarised): from 15 s (bands at 38 k-points) to 22 s (bands at 67 k-points) on 16 vCPUs (AMD EPYC), summing to 56 s.", "PBEsol+U DFPT permittivity and Born charges with their ground state (22 atoms, 54 k-points, further k-points of its own for the field's response, spin-polarised): 65 s on 16 vCPUs (AMD EPYC).", "phonopy, phonon spectrum and thermal properties from given force constants (22 atoms): 4 s on 4 vCPUs (AMD EPYC).", "phonopy, phonon density of states from given force constants (22 atoms): 2 s on 4 vCPUs (AMD EPYC).", "phonopy, phonon dispersion from given force constants (22 atoms): 2 s on 4 vCPUs (AMD EPYC).", "Together these used 19 vCPU-hours."]}}